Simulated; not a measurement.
{"formula": "La4NBrCl4", "space_group": "C2/m", "property": "electric field gradients and quadrupole couplings", "method": {"name": "r²SCAN+rVV10", "program": "dft", "known_error": "In our tests on 74 crystals, 83 quadrupole couplings of various elements lay typically 10% from the measured ones, and within 25% four times in five, though small ones can be far off."}, "notes": ["The gradients are for atoms at rest. Vzz is the tensor's principal value of largest size. A coupling is the size of eQVzz/h, for the isotope's tabulated quadrupole moment Q (Stone, IAEA, INDC(NDS)-0833, 2021). A site's number counts its element's sites in the structure's order."], "caution": "Some of these results are doubtful; see the notes after them.", "values": {"sites": {"La1": {"Vzz_1e21_V_per_m2": -3.82, "asymmetry": 0.14, "isotope": "139La", "quadrupole_coupling_size_MHz": 19.0, "highest_NQR_line_MHz": 4.07}, "La2": {"Vzz_1e21_V_per_m2": 4.57, "asymmetry": 0.57, "isotope": "139La", "quadrupole_coupling_size_MHz": 22.8, "highest_NQR_line_MHz": 4.72}, "N": {"Vzz_1e21_V_per_m2": -1.13, "asymmetry": 0.97, "isotope": "14N", "quadrupole_coupling_size_MHz": 0.56, "highest_NQR_line_MHz": 0.556}, "Br": {"Vzz_1e21_V_per_m2": -11.4, "asymmetry": 0.67, "isotope": "79Br", "quadrupole_coupling_size_MHz": 85.4, "highest_NQR_line_MHz": 45.8}, "Cl1": {"Vzz_1e21_V_per_m2": 2.53, "asymmetry": 0.39, "Vzz_axis": "along a (towards a neighbouring La)", "isotope": "35Cl", "quadrupole_coupling_size_MHz": 4.99, "highest_NQR_line_MHz": 2.56}, "Cl2": {"Vzz_1e21_V_per_m2": -0.76, "asymmetry": 0.55, "Vzz_axis": "at 50° to its shortest bond (to La)", "isotope": "35Cl", "quadrupole_coupling_size_MHz": 1.51, "highest_NQR_line_MHz": 0.793}}}, "structure": {"cell": {"a": 17.62, "b": 3.897, "c": 8.33, "beta": 106.94}, "sites": [["La", "4i", 0.1483, 0, 0.0893], ["La", "4i", 0.5007, 0, 0.2064], ["N", "2a", 0, 0, 0], ["Br", "2c", 0, 0, 0.5], ["Cl", "4i", 0.3288, 0, 0.1603], ["Cl", "4i", 0.3294, 0, 0.6458]], "relaxed_in": "r²SCAN+rVV10", "starting_structure": "a calculated one from the Open Quantum Materials Database"}, "ground_state": {"method": "r²SCAN+rVV10", "program": "dft", "energy_above_hull_meV_per_atom": 53, "magnetic_order": "none"}, "notes_on_the_results": {"notes": ["By Löwdin's projections, Cl1's p orbital along the axis of Vzz holds 1.76 electrons, and the two across it 1.82 each on average; Cl2's p orbital along the axis of Vzz holds 1.81 electrons, and the two across it 1.78 each on average. These counts move charge from anions to cations, so they compare only between sites with like neighbours, and to about 0.03 electron. In our tests an imbalance of under 0.2 electron followed the gradient poorly.", "At La1, La2, N and Br, a coarser mesh of k-points may change the gradient by up to a quarter, or by 0.04 × 10²¹ V/m² where it is small.", "Where the asymmetry is near 1, Vzz's sign and axis say little.", "The remaining notes are on the crystal's structure and ground state.", "The ground state's bands, in r²SCAN+rVV10, touch or overlap only slightly, and that functional can close a real gap."]}, "run_times": {"this_property": ["r²SCAN+rVV10 single point with electric field gradients, 2 runs (10 atoms): 29 s (756 k-points) and 50 s (1,470 k-points) on 16 vCPUs (Intel Xeon).", "r²SCAN+rVV10 single point (10 atoms, 405 k-points): 35 s on 16 vCPUs (Intel Xeon).", "Together these used 30 vCPU-minutes."]}}